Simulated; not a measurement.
{"step": "CH3NH2* → CH2NH2* + H*", "face": "Ru(0001)", "about": "Part of a network of reactions for the thermal atomic layer deposition of Ru on itself. The slab was cut from the crystal at rev-vdW-DF2's lattice (a = 2.711, c = 4.276 Å), and is 6.4 Å thick, with its lowest 50% of atoms held. In rev-vdW-DF2's tests of this slab with Cl, CO and an adatom, a finer k-mesh than the energies' moved an energy of adsorption by up to 0.01 eV (0.5%), a wider cell (where the site was the same) by 0.01 eV (0.6%), and more held layers by 0.07 eV (3.3%), where the percentages are of those energies' mean size.", "method": "Plane-wave PAW DFT in our DFT code. rev-vdW-DF2 made the structures and vibrations, from starts that learned potentials proposed, and r²SCAN+rVV10, optB88-vdW and RPBE are single points on those structures. optB88-vdW is close kin to rev-vdW-DF2, so their agreement shows little, and RPBE has no dispersion, so it binds large fragments too weakly. A star marks what is adsorbed. Each fragment is alone in its cell on a clean face, where a film that grows is crowded and rough. Energies are electronic, with no zero-point energy unless they say so. The slab is Ru64, with its lowest 32 atoms held, in a cell of 1.02 nm² by 22.5 Å, with a dipole correction. Its k-mesh is 2×2 shifted for structures and 3×3 shifted for energies, which are extrapolated from a Gaussian smearing of 0.2 eV. Each energy had a search for lower electronic states. rev-vdW-DF2's also tested for a magnet, and the other methods have spin only where it found one. Wavenumbers are with the slab held still, so by the reduced mass the stretch of a bond to one of its atoms is too low, by up to about half where that atom is much the lighter. Reactants and products are each at their lowest found, and apart, from runs that aren't among those timed here. Free molecules and solids were relaxed in rev-vdW-DF2 too, in cells and meshes of their own, and each method has one cutoff for them and the slab. Atoms count as bonded within 1.22 times the sum of their covalent radii plus 0.1 Å, and hollows of different stacking aren't told apart.", "search": "The learned potential PET-MAD began 18 scans and 40 guesses with the bonds half made, and refined the lowest, which it also tried at 24 other places. DFT tried 1 of the lowest paths, and a lower one may exist. Moves between sites and conformers are taken to be faster than the step. One calculator jumped between all these structures, which is the likely cause of any warning on its trajectory's energy.", "known_errors": ["Against 15 barriers of small molecules on Ru, Rh, Ir and NiAl, derived from measurements (three are those of functionals that match molecular beams, one of them RPBE), the mean absolute error was 0.41 eV (46% of the mean size) in rev-vdW-DF2, 0.50 (55%) in r²SCAN+rVV10, 0.35 (39%) in optB88-vdW and 0.16 (18%) in RPBE. On average rev-vdW-DF2 put the 7 from the gas 0.56 eV (77%) too low, the 5 splittings on the surface 0.29 eV (31%) too low and the 3 recombinations 0.28 eV (22%) too high. In rev-vdW-DF2, 29 differences between them of over 0.2 eV (0.87 on average) were 58% off, and 86% had the right sign. So rev-vdW-DF2 missed our pass mark (0.2 eV and 25%, with differences under 50% off and 85% right in sign). RPBE met it. Trends between faces are barely tested. No measured case had a halogen, a precursor or a large ligand, or was on Mo or a silicide.", "A random 162 steps were searched again on PET-MAD alone, about three times as hard and from another seed. In rev-vdW-DF2 its top was over 0.1 eV lower (about 14% of a typical barrier) in 24, and that much higher in 11. Only 10 of the lower ones were converged saddles that lead to the products, and those were at most 0.5 eV lower.", "As a test of the program alone, VASP made r²SCAN+rVV10 single points on the same structures for 1099 steps of smaller fragments without spin. Its barriers differed from our DFT code's by a mean 0.004 eV (0.6% of their mean size), and by at most 0.03."], "outcome": "The top is a saddle that was converged on DFT's forces, with a negative curvature along its mode. DFT relaxations from its two sides gave the structures before and after it. Those could stop at 0.05 eV/Å, so either may be a shelf and no true minimum.", "top_above_the_reactants_eV": {"rev-vdW-DF2": 0.7, "r²SCAN+rVV10": 0.69, "optB88-vdW": 0.82, "RPBE": 0.92, "range": "0.23 eV, 29% of their mean size (0.13 eV without RPBE)"}, "top_above_the_free_molecule_eV": {"rev-vdW-DF2": -0.68, "r²SCAN+rVV10": -0.83, "optB88-vdW": -0.56, "RPBE": 0.29, "range": "1.12 eV, 190% of their mean size (0.27 eV without RPBE)", "signs": "differ, but only by RPBE's"}, "reaction_energy_eV": {"rev-vdW-DF2": -0.22, "r²SCAN+rVV10": -0.3, "optB88-vdW": -0.06, "RPBE": 0.11, "range": "0.41 eV, 238% of their mean size (0.24 eV without RPBE)", "signs": "differ, but only by RPBE's"}, "rates": {"about": "By transition-state theory, at kT/h over the highest in free energy of the top and the two sides, with no tunnelling, diffusion or count of equivalent paths. Where two fragments meet, a constant is per site, and is to be multiplied by both coverages. The adsorbate's atoms vibrate harmonically on a rigid slab, with imaginary modes and those under 50 cm⁻¹ raised to that, which understates the entropy of what is loosely bound.", "°C": [200, 300, 400], "forward": {"rev-vdW-DF2_zero_point_change_to_the_top_eV": -0.17, "rev-vdW-DF2_prefactor_over_the_top_at_300_°C_per_s": "1.1e+12", "log10_rate_constant_per_s": {"rev-vdW-DF2": [6.4, 7.4, 8.1], "r²SCAN+rVV10": [6.4, 7.4, 8.2], "optB88-vdW": [5.1, 6.4, 7.3], "RPBE": [4.0, 5.4, 6.4], "range": [2.4, 2.0, 1.8], "range_without_RPBE": [1.3, 1.0, 0.9]}}, "backward": {"rev-vdW-DF2_zero_point_change_to_the_top_eV": 0.01, "rev-vdW-DF2_prefactor_over_the_top_at_300_°C_per_s": "2.1e+13", "log10_rate_constant_per_s": {"rev-vdW-DF2": [3.4, 5.2, 6.4], "r²SCAN+rVV10": [2.5, 4.4, 5.8], "optB88-vdW": [3.8, 5.5, 6.7], "RPBE": [4.4, 6.0, 7.2], "range": [1.9, 1.6, 1.4], "range_without_RPBE": [1.3, 1.1, 0.9]}}, "from_the_gas": {"about": "Of an ideal gas that is trapped at every collision, and then either leaves or takes this step, on 15 sites a nm².", "collisions_per_site_and_s_at_10_Pa": [14000.0, 13000.0, 12000.0], "log10_chance_per_collision": {"rev-vdW-DF2": [0.0, 0.0, 0.0], "r²SCAN+rVV10": [0.0, 0.0, 0.0], "optB88-vdW": [0.0, 0.0, -0.1], "RPBE": [-6.8, -6.3, -5.9], "range": [6.8, 6.3, 5.9], "range_without_RPBE": [0.0, 0.0, 0.1]}}}, "in_rev-vdW-DF2": {"apart": {"CH3NH2*": "N to 1 Ru", "CH2NH2*": "C to 2 Ru; N to 1 Ru", "H*": "H to 3 Ru"}, "along_the_path": {"before": {"eV_against_the_top_on_the_structures_mesh": -0.71, "parting_C1–H4_Å": 1.1, "bonded": "N to 1 Ru"}, "top": {"eV_against_the_top_on_the_structures_mesh": 0.0, "parting_C1–H4_Å": 1.51, "bonded": "C to 1 Ru; H to 1 Ru; N to 1 Ru"}, "after": {"eV_against_the_top_on_the_structures_mesh": -0.87, "parting_C1–H4_Å": 2.79, "bonded": "C to 2 Ru; H to 1 Ru; H to 3 Ru; N to 1 Ru"}}, "at_the_top": {"bonds_to_the_slab_Å": {"C1–Ru(s)": [2.3], "H4–Ru(s)": [1.7], "N5–Ru(s)": [2.19]}, "own_bonds_Å": {"C1–H2": 1.1, "C1–H3": 1.1, "C1–N5": 1.48, "N5–H6": 1.03, "N5–H7": 1.02}, "bader_charge_e": -0.02, "bader_charges_e": {"C1": 0.14, "H2": 0.04, "H3": 0.06, "H4": -0.03, "N5": -0.99, "H6": 0.39, "H7": 0.38}, "work_function_eV": {"clean": 5.3, "with_it": 4.32}, "d_band_centre_of_the_bonded_atoms_when_clean_eV": -1.46, "largest_move_of_a_slab_atom_Å": 0.08, "wavenumbers_cm-1": "990i 122 138 170 349 387 500 567 721 932 983 1005 1145 1257 1397 1550 1743 2948 3006 3327 3406", "structure_Å": "C1 0.00 0.00 2.26; H2 0.71 -0.04 3.10; H3 -0.74 -0.80 2.41; H4 1.23 0.05 1.39; N5 -0.67 1.32 2.16; H6 -1.58 1.32 2.63; H7 -0.09 2.07 2.56; Ru(s) 0.38 -0.59 0.08; Ru(s) -0.97 1.73 0.04"}}, "notes": ["No barrier was sought between the gas and its adsorbed state."], "run_times": ["a search for a fragment's poses with the learned potential PET-MAD (71 atoms): 96 s on 16 vCPUs (AMD EPYC).", "a search for a step's saddles with the learned potential PET-MAD (71 atoms): 316 s on 16 vCPUs (AMD EPYC).", "rev-vdW-DF2 search for a saddle and its ends in our DFT code, with the learned potential PET-MAD choosing the steps (71 atoms): 314 s on 16 vCPUs (AMD EPYC).", "rev-vdW-DF2 relaxation of a slab in our DFT code (64 atoms): 29 s on 16 vCPUs (AMD EPYC).", "rev-vdW-DF2 single point on a slab in our DFT code, with a search for lower electronic states, 3 runs (64 to 71 atoms): 16 to 310 s each on 16 vCPUs (AMD EPYC).", "r²SCAN+rVV10 single point on a slab in our DFT code, with a search for lower electronic states, 2 runs (64 to 71 atoms): 128 to 130 s each on 16 vCPUs (AMD EPYC).", "optB88-vdW single point on a slab in our DFT code, with a search for lower electronic states, 2 runs (64 to 71 atoms): 32 to 41 s each on 16 vCPUs (AMD EPYC).", "RPBE single point on a slab in our DFT code, with a search for lower electronic states, 2 runs (64 to 71 atoms): 24 to 32 s each on 16 vCPUs (AMD EPYC).", "rev-vdW-DF2 force constants of an adsorbate by finite differences in our DFT code, 2 runs (71 atoms): 189 to 239 s each on 16 vCPUs (AMD EPYC)."]}